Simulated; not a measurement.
{"series": "The resistance of the Σ11 (332)[1-10] symmetric tilt boundary in cubic conductors", "what_changes": "the conductor, and with it any crystal structure and the boundary's lowest form, such as which element lies on its plane", "about": "These values are gathered from the members' own records, and the series may have further members that aren't given here. A pair of members is compared in the methods that have both. The methods disagree on it if two put it in opposite orders, each by more than any stated margin, and it's otherwise too close to tell if one is within that margin. Signs are counted likewise. A percentage is null where the mean size is within the margin. Agreement between methods doesn't show that they're right.", "quantities": [{"quantity": "the specific resistance at 300 K, in fΩ m²", "methods_and_checks": [{"for": ["Cu (fcc)", "Ag (fcc)", "Al (fcc)", "Mo (bcc)", "Nb (bcc)", "Rh (fcc)"], "about": "Landauer transmission from plane-wave DFT, in r²SCAN, PBEsol and LAK (the meta-GGA of Lebeda, Aschebrock and Kümmel), across one flat, ordered boundary that r²SCAN relaxed from potentials' proposals. The resistance leaves out the perfect crystals' ballistic one. This method missed its lab check. As a share of what measured polycrystals show for each boundary crossed, which is itself uncertain by up to twofold, the median resistance of clean coincidence boundaries was about 90% in Al, 20% in Cu and 20% in Ni. Against less certain measurements it was about 50% in Au and 80% in Mo. Aluminium's coherent twin resisted 9 times as much as in its one measurement, in each of two programs. Earlier studies by this method missed too, as real boundaries in bulk metals resisted more than the calculated ones."}, {"for": ["Al3Sc (L12)", "NiAl (CsCl type)", "RhAl (CsCl type)", "RuAl (CsCl type)", "TiC (rock salt)", "TiN (rock salt)", "ZrN (rock salt)"], "about": "Landauer transmission from plane-wave DFT, in r²SCAN, PBEsol and LAK (the meta-GGA of Lebeda, Aschebrock and Kümmel), across one flat, ordered boundary that r²SCAN relaxed from potentials' proposals. The resistance leaves out the perfect crystals' ballistic one. We found no usable measurement of the resistance of a boundary or fault in such a compound. On elemental metals' clean boundaries this method missed its lab check, as in earlier studies, since real polycrystals resisted up to several times as much."}, {"for": ["Au (fcc)", "Ir (fcc)", "Ta (bcc)", "W (bcc)"], "about": "Landauer transmission from plane-wave DFT, in r²SCAN, PBEsol, LAK (the meta-GGA of Lebeda, Aschebrock and Kümmel) and PBEsol+SOC (with spin–orbit coupling), across one flat, ordered boundary that r²SCAN relaxed from potentials' proposals. The resistance leaves out the perfect crystals' ballistic one. This method missed its lab check. As a share of what measured polycrystals show for each boundary crossed, which is itself uncertain by up to twofold, the median resistance of clean coincidence boundaries was about 90% in Al, 20% in Cu and 20% in Ni. Against less certain measurements it was about 50% in Au and 80% in Mo. Aluminium's coherent twin resisted 9 times as much as in its one measurement, in each of two programs. Earlier studies by this method missed too, as real boundaries in bulk metals resisted more than the calculated ones."}, {"for": ["Co (fcc)"], "about": "The resistance leaves out the perfect crystals' ballistic one. In a magnet each spin's resistance is found alone, and the two are combined in parallel. This method missed its lab check. As a share of what measured polycrystals show for each boundary crossed, which is itself uncertain by up to twofold, the median resistance of clean coincidence boundaries was about 90% in Al, 20% in Cu and 20% in Ni. Against less certain measurements it was about 50% in Au and 80% in Mo. Aluminium's coherent twin resisted 9 times as much as in its one measurement, in each of two programs. Earlier studies by this method missed too, as real boundaries in bulk metals resisted more than the calculated ones."}, {"for": ["CoAl (CsCl type)"], "about": "The resistance leaves out the perfect crystals' ballistic one. We found no usable measurement of the resistance of a boundary or fault in such a compound. On elemental metals' clean boundaries this method missed its lab check, as in earlier studies, since real polycrystals resisted up to several times as much."}, {"for": ["HfN (rock salt)", "IrAl (CsCl type)", "TaC (rock salt)"], "about": "Landauer transmission from plane-wave DFT, in r²SCAN, PBEsol, LAK (the meta-GGA of Lebeda, Aschebrock and Kümmel) and PBEsol+SOC (with spin–orbit coupling), across one flat, ordered boundary that r²SCAN relaxed from potentials' proposals. The resistance leaves out the perfect crystals' ballistic one. We found no usable measurement of the resistance of a boundary or fault in such a compound. On elemental metals' clean boundaries this method missed its lab check, as in earlier studies, since real polycrystals resisted up to several times as much."}, {"for": ["Pd (fcc)", "V (bcc)"], "about": "The resistance leaves out the perfect crystals' ballistic one. This method missed its lab check. As a share of what measured polycrystals show for each boundary crossed, which is itself uncertain by up to twofold, the median resistance of clean coincidence boundaries was about 90% in Al, 20% in Cu and 20% in Ni. Against less certain measurements it was about 50% in Au and 80% in Mo. Aluminium's coherent twin resisted 9 times as much as in its one measurement, in each of two programs. Earlier studies by this method missed too, as real boundaries in bulk metals resisted more than the calculated ones."}, {"for": ["Pt (fcc)"], "about": "The resistance leaves out the perfect crystals' ballistic one. This method missed its lab check. As a share of what measured polycrystals show for each boundary crossed, which is itself uncertain by up to twofold, the median resistance of clean coincidence boundaries was about 90% in Al, 20% in Cu and 20% in Ni. Against less certain measurements it was about 50% in Au and 80% in Mo. Aluminium's coherent twin resisted 9 times as much as in its one measurement, in each of two programs. Earlier studies by this method missed too, as real boundaries in bulk metals resisted more than the calculated ones."}], "members": [{"member": "Cu (fcc)", "r²SCAN": 0.185, "PBEsol": 0.184, "LAK": 0.188}, {"member": "Ag (fcc)", "r²SCAN": 0.17, "PBEsol": 0.185, "LAK": 0.162}, {"member": "Al (fcc)", "r²SCAN": 0.366, "PBEsol": 0.31, "LAK": 0.38}, {"member": "Al3Sc (L12)", "note": "Few or none of the search's random starts led straight to this form, so a lower one may well exist. The bicrystal in which it was searched was distorted even in its grains' middles, so thicker grains may have another form.", "r²SCAN": 1.52, "PBEsol": 1.5, "LAK": 1.53}, {"member": "Au (fcc)", "r²SCAN": 0.242, "PBEsol": 0.26, "LAK": 0.227, "PBEsol+SOC": 0.287}, {"member": "Co (fcc)"}, {"member": "CoAl (CsCl type)"}, {"member": "HfN (rock salt)", "note": "The bicrystal in which it was searched was distorted even in its grains' middles, so thicker grains may have another form. In the transmission's longer slab r²SCAN leaves a force of 0.18 eV/Å on a relaxed atom.", "r²SCAN": 1.87, "PBEsol": 1.71, "LAK": 1.97, "PBEsol+SOC": 1.73}, {"member": "Ir (fcc)", "r²SCAN": 0.492, "PBEsol": 0.478, "LAK": 0.516, "PBEsol+SOC": 0.524}, {"member": "IrAl (CsCl type)", "note": "In r²SCAN, PBEsol, LAK and PBEsol+SOC: a crystal's potential in the slab strays from its bulk's by over 0.15 eV somewhere, so the slab may be too short. In the transmission's longer slab r²SCAN leaves a force of 0.19 eV/Å on a relaxed atom.", "r²SCAN": 13.0, "PBEsol": 11.5, "LAK": 16.4, "PBEsol+SOC": 12.1}, {"member": "Mo (bcc)", "note": "In the transmission's longer slab r²SCAN leaves a force of 0.13 eV/Å on a relaxed atom.", "r²SCAN": 0.916, "PBEsol": 0.887, "LAK": 0.959}, {"member": "Nb (bcc)", "note": "In the transmission's longer slab r²SCAN leaves a force of 0.11 eV/Å on a relaxed atom.", "r²SCAN": 0.506, "PBEsol": 0.486, "LAK": 0.527}, {"member": "NiAl (CsCl type)", "r²SCAN": 0.798, "PBEsol": 0.774, "LAK": 0.83}, {"member": "Pd (fcc)"}, {"member": "Pt (fcc)"}, {"member": "Rh (fcc)", "r²SCAN": 0.321, "PBEsol": 0.329, "LAK": 0.312}, {"member": "RhAl (CsCl type)", "r²SCAN": 3.57, "PBEsol": 3.45, "LAK": 3.8}, {"member": "RuAl (CsCl type)", "r²SCAN": 1.3, "PBEsol": 1.21, "LAK": 1.4}, {"member": "Ta (bcc)", "note": "In the transmission's longer slab r²SCAN leaves a force of 0.10 eV/Å on a relaxed atom.", "r²SCAN": 0.74, "PBEsol": 0.677, "LAK": 0.836, "PBEsol+SOC": 0.686}, {"member": "TaC (rock salt)", "note": "Few or none of the search's random starts led straight to this form, so a lower one may well exist. In the transmission's longer slab r²SCAN leaves a force of 0.27 eV/Å on a relaxed atom.", "r²SCAN": 1.93, "PBEsol": 1.87, "LAK": 1.96, "PBEsol+SOC": 1.85}, {"member": "TiC (rock salt)", "note": "In the transmission's longer slab r²SCAN leaves a force of 0.13 eV/Å on a relaxed atom.", "r²SCAN": 11.9, "PBEsol": 13.1, "LAK": 10.9}, {"member": "TiN (rock salt)", "note": "In the transmission's longer slab r²SCAN leaves a force of 0.18 eV/Å on a relaxed atom.", "r²SCAN": 1.12, "PBEsol": 1.11, "LAK": 1.11}, {"member": "V (bcc)"}, {"member": "W (bcc)", "note": "In the transmission's longer slab r²SCAN leaves a force of 0.16 eV/Å on a relaxed atom.", "r²SCAN": 1.74, "PBEsol": 1.53, "LAK": 2.24, "PBEsol+SOC": 1.96}, {"member": "ZrN (rock salt)", "note": "Few or none of the search's random starts led straight to this form, so a lower one may well exist. In the transmission's longer slab r²SCAN leaves a force of 0.19 eV/Å on a relaxed atom.", "r²SCAN": 1.47, "PBEsol": 1.37, "LAK": 1.53}]}]}